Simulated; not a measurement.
{"formula": "BaCaCuF7", "space_group": "P2_1/c", "property": "Bader charges", "method": {"name": "r²SCAN, with Bader's analysis of the density", "program": "our DFT code", "known_error": "In our tests on over 100 crystals, our DFT code's and VASP's mean charges of an element differed by 0.01 e in the median, and by about 0.3 e at most, in perchlorates, where our DFT code's match a calculation with all the electrons."}, "notes": ["Sites are numbered by element in the order of the structure's list, and are given only where an element's atoms differ by 0.05 e or more.", "A Bader charge is not an oxidation state: in a salt it's usually smaller, and in an alloy it also counts how the atoms share the space.", "Our own script averages the atoms' charges, and gives any maximum of the density on a bond between two like atoms of a non-metal or metalloid to those atoms.", "The remaining notes are on the crystal's structure and ground state.", "r²SCAN can choose the wrong magnetic order, or give one to a crystal that really has none."], "caution": "The crystal's structure or ground state is in some doubt; see the notes after the results.", "structure": {"cell": {"a": 5.482, "b": 10.864, "c": 9.375, "beta": 92.11}, "sites": [["Ba", "4e", 0.2319, 0.1527, 0.4809], ["Ca", "4e", 0.225, 0.5769, 0.3621], ["Cu", "4e", 0.3085, 0.655, 0.6974], ["F", "4e", 0.0305, 0.7321, 0.7739], ["F", "4e", 0.1124, 0.5268, 0.1438], ["F", "4e", 0.1424, 0.5214, 0.6087], ["F", "4e", 0.2294, 0.7406, 0.5275], ["F", "4e", 0.3995, 0.5562, 0.8534], ["F", "4e", 0.4134, 0.1048, 0.9055], ["F", "4e", 0.5036, 0.7126, 0.2718]], "relaxed_in": "r²SCAN", "starting_structure": "a calculated one from the Alexandria database"}, "values": {"mean_charges_e": {"Ba": 1.76, "Ca": 1.7, "Cu": 1.74, "F": -0.74}, "charges_of_unlike_sites_e": {"F1": -0.73, "F2": -0.83, "F3": -0.73, "F4": -0.72, "F5": -0.72, "F6": -0.74, "F7": -0.74}, "mean_basin_volumes_Å3": {"Ba": 23.8, "Ca": 11.6, "Cu": 7.0, "F": 13.9}}, "ground_state": {"method": "r²SCAN", "program": "our DFT code", "energy_above_hull_meV_per_atom": 16, "magnetic_order": "antiferromagnetic"}, "notes_on_the_results": {"notes": ["The remaining notes are on the crystal's structure and ground state.", "Without a U, the gap in r²SCAN of a compound with moments on an open d shell can be several times too narrow."]}, "run_times": {"this_property": ["Our DFT code, r²SCAN single point with Bader charges (40 atoms, 72 k-points, spin-polarised): 2.7 min on 16 vCPUs (Intel Xeon)."]}}